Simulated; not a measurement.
{"material": "amorphous Si₈₄Ca₁₆ oxynitride with 65% N", "family": "silicate glasses and oxynitrides", "design": {"base": "Si", "second": "Ca", "second_percent": 16, "third": null, "third_percent": 0, "fourth": null, "fourth_percent": 0, "nitrogen": 65}, "nominal_atomic_percent": {"Ca": 6.7, "N": 37.79, "O": 20.35, "Si": 35.17}, "method": "One cell of this glass, which learned potentials quenched from the melt and DFT then relaxed. One cell's values scatter about the glass's. Springs kept the hot anions from pairing. So fast a quench leaves more disorder than a real glass has, and the composition may really crystallise or unmix. VASP then calculated the cells in r²SCAN+rVV10 at one k-point, without spin. A cell counts as relaxed if no force is over 0.15 eV/Å. A learned potential proposes how the ions follow a strain or a field, and directions in which it slides are pinned. That can leave one cell's modulus a fifth too high. The moduli are Voigt's averages, an upper bound. Neighbours are counted within 1.32 times the cation's usual distance to its three nearest anions, and their means are over the cations. The mean bond length averages each kind of bond's median. The formation energy is from the elements' crystals and molecules, whose runs had their own cutoff and k-meshes, with no correction. The electrons' responses are plain r²SCAN's. The spectrum is of independent electrons on a finer mesh, with the empty bands raised by HSE06's shift. Tauc's line is fitted where α is 30,000 to 200,000 per cm, and no gap is given where it ends well below the cells' lowest transitions. The index is at 633 nm, from ε∞ in a finite field, with that spectrum's dispersion.", "check_against_measurements": {"summary": "Against measurements on dense films and bulk glasses of oxides and oxynitrides, this method's mean error, and its root-mean-square error in a change, were: density 1% low and 5% (45 cases); Young's modulus 18% low and 21% (29 cases); index 1% high and 3% (34 cases); dielectric constant κ 3% low and 37% (76 cases); Tauc gap 13% low and 23% (31 cases, and 1 with no value). Over amorphous materials of all sorts, they were 1% high and 2% for 50 bond lengths, and 1% high and 13% for 53 coordination numbers. No formation energy or thermal conductivity was compared.", "properties": {"density": {"bar": "met", "least_change_taken_as_resolved": "12%"}, "Young's modulus": {"bar": "missed, with an error in a change of 21% (23% among films), against a bar of 11% and 64% for predicting no change", "least_change_taken_as_resolved": "26%"}, "refractive index": {"bar": "missed, with an error in a change of 4.1% among films, against a bar of 3.5% and 19% for predicting no change", "least_change_taken_as_resolved": "7%"}, "dielectric constant κ": {"bar": "missed, with an error in a change of 37% (45% among films), against a bar of 15% and 90% for predicting no change", "least_change_taken_as_resolved": "57%"}, "Tauc gap": {"bar": "missed, with an error in a change of 23%, against a bar of 9% and 39% for predicting no change", "least_change_taken_as_resolved": "26%"}, "mean bond length": {"bar": "missed, with an error in a change of 2.7% among films, against a bar of 2% and 22% for predicting no change", "least_change_taken_as_resolved": "4%"}, "mean coordination number": {"bar": "missed, with an error in a change of 13% (15% among films), against a bar of 10% and 69% for predicting no change", "least_change_taken_as_resolved": "17%"}}}, "atoms_in_the_cell": {"Ca": 7, "N": 38, "O": 20, "Si": 35}, "density_g_per_cm3": 2.726, "youngs_modulus_gpa": 127.554, "mean_coordination": 4.167, "mean_bond_length_angstrom": 1.863, "formation_energy_ev_per_atom": -1.746, "bulk_modulus_gpa": 78.284, "shear_modulus_gpa": 51.917, "failures": [], "structure_from_the_learned_potential": {"cubic_cell_side_angstrom": 10.882, "positions_angstrom": {"Ca": [[1.862, 4.174, 2.894], [5.082, 1.841, 9.49], [5.428, 4.721, 5.828], [0.463, 6.495, 0.794], [1.432, 10.853, 4.806], [2.687, 9.494, 1.625], [8.765, 3.654, 2.831]], "N": [[8.992, 7.626, 3.279], [4.762, 7.328, 10.72], [6.773, 5.921, 9.47], [2.678, 6.069, 1.286], [3.208, 4.142, 4.887], [5.363, 2.345, 5.118], [4.744, 4.739, 0.804], [10.194, 1.01, 5.251], [10.142, 8.665, 0.879], [0.382, 1.686, 7.689], [9.203, 4.572, 9.875], [2.227, 10.503, 7.716], [7.457, 1.132, 6.576], [5.846, 8.747, 4.006], [2.792, 1.9, 9.181], [6.403, 3.467, 2.692], [4.843, 9.862, 0.9], [2.59, 2.034, 6.204], [9.199, 3.238, 6.709], [9.322, 7.56, 9.106], [6.753, 3.279, 10.635], [0.234, 2.328, 10.276], [4.12, 9.003, 6.46], [2.149, 0.801, 0.913], [8.275, 10.177, 4.361], [4.371, 6.698, 5.2], [6.808, 0.573, 10.741], [0.87, 5.737, 9.52], [2.955, 1.887, 3.387], [10.028, 5.871, 7.293], [3.587, 5.238, 9.422], [8.949, 2.386, 0.97], [8.689, 1.79, 9.086], [8.979, 7.846, 5.784], [10.518, 10.457, 9.231], [6.222, 0.523, 2.805], [4.753, 1.926, 1.037], [0.423, 3.727, 5.51]], "O": [[2.363, 3.408, 0.56], [6.97, 3.577, 8.083], [5.379, 10.781, 5.185], [9.217, 5.25, 4.762], [1.064, 8.591, 9.694], [4.441, 9.514, 9.134], [8.104, 7.028, 0.668], [0.114, 9.267, 4.232], [3.225, 9.702, 3.893], [10.697, 4.36, 1.442], [6.824, 8.652, 9.851], [7.922, 2.011, 4.187], [5.212, 6.688, 2.572], [6.888, 6.234, 4.565], [2.051, 4.443, 7.46], [4.842, 0.632, 7.503], [7.559, 9.308, 1.911], [2.552, 6.956, 7.471], [0.159, 8.651, 7.249], [5.044, 6.733, 7.803]], "Si": [[8.057, 2.394, 7.619], [3.155, 4.782, 0.156], [6.931, 9.904, 3.307], [5.524, 7.111, 4.092], [8.715, 8.199, 1.67], [9.791, 7.591, 7.256], [5.284, 8.952, 10.455], [3.63, 2.485, 4.807], [10.063, 3.397, 0.241], [4.509, 9.469, 4.821], [6.378, 2.067, 3.589], [7.712, 7.3, 9.972], [9.485, 8.926, 4.437], [10.341, 1.308, 9.113], [10.361, 8.981, 10.161], [10.178, 5.686, 9.006], [5.726, 3.422, 1.168], [8.455, 6.704, 4.596], [8.559, 0.796, 5.115], [7.467, 4.377, 9.571], [7.867, 1.829, 10.7], [5.798, 1.025, 6.199], [4.404, 6.37, 1.256], [2.081, 1.409, 7.761], [3.964, 7.326, 6.679], [3.924, 10.088, 7.735], [2.058, 3.744, 6.037], [1.871, 1.979, 10.578], [2.195, 5.686, 8.478], [0.921, 9.603, 8.362], [5.029, 6.247, 9.382], [9.945, 4.638, 6.121], [10.565, 2.264, 6.249], [3.282, 1.596, 1.81], [5.752, 0.388, 1.13]]}}, "structure_relaxed_by_dft": {"cubic_cell_side_angstrom": 10.882, "positions_angstrom": {"Ca": [[1.871, 4.195, 2.918], [5.08, 1.811, 9.5], [5.437, 4.724, 5.819], [0.467, 6.499, 0.808], [1.426, 10.87, 4.763], [2.665, 9.501, 1.618], [8.786, 3.633, 2.85]], "N": [[9.001, 7.623, 3.278], [4.768, 7.331, 10.721], [6.773, 5.921, 9.469], [2.68, 6.059, 1.285], [3.216, 4.147, 4.903], [5.362, 2.343, 5.121], [4.746, 4.737, 0.804], [10.197, 1.019, 5.245], [10.142, 8.664, 0.879], [0.382, 1.69, 7.693], [9.197, 4.571, 9.872], [2.231, 10.501, 7.726], [7.461, 1.129, 6.577], [5.842, 8.746, 4.01], [2.792, 1.899, 9.185], [6.414, 3.464, 2.689], [4.824, 9.879, 0.897], [2.58, 2.028, 6.199], [9.2, 3.243, 6.718], [9.322, 7.559, 9.104], [6.747, 3.272, 10.623], [0.23, 2.326, 10.282], [4.121, 9.005, 6.453], [2.144, 0.8, 0.919], [8.279, 10.175, 4.362], [4.377, 6.689, 5.2], [6.812, 0.567, 10.753], [0.874, 5.729, 9.534], [2.961, 1.911, 3.378], [10.039, 5.875, 7.295], [3.588, 5.234, 9.419], [8.942, 2.395, 0.968], [8.687, 1.797, 9.086], [8.98, 7.845, 5.782], [10.524, 10.461, 9.23], [6.224, 0.52, 2.81], [4.759, 1.929, 1.04], [0.421, 3.729, 5.501]], "O": [[2.379, 3.387, 0.583], [6.954, 3.575, 8.073], [5.4, 10.776, 5.191], [9.22, 5.251, 4.766], [1.07, 8.592, 9.701], [4.452, 9.515, 9.129], [8.106, 7.02, 0.669], [0.126, 9.259, 4.23], [3.228, 9.72, 3.885], [10.696, 4.373, 1.437], [6.828, 8.655, 9.858], [7.92, 2.006, 4.189], [5.224, 6.689, 2.564], [6.892, 6.224, 4.556], [2.025, 4.435, 7.468], [4.828, 0.639, 7.497], [7.555, 9.299, 1.915], [2.549, 6.95, 7.471], [0.151, 8.654, 7.249], [5.041, 6.744, 7.802]], "Si": [[8.052, 2.392, 7.618], [3.154, 4.775, 0.156], [6.929, 9.902, 3.311], [5.526, 7.109, 4.087], [8.717, 8.196, 1.67], [9.784, 7.596, 7.258], [5.284, 8.959, 10.462], [3.634, 2.487, 4.808], [10.057, 3.404, 0.237], [4.512, 9.475, 4.82], [6.375, 2.067, 3.589], [7.713, 7.299, 9.973], [9.49, 8.928, 4.435], [10.337, 1.31, 9.113], [10.359, 8.986, 10.164], [10.183, 5.681, 9.009], [5.733, 3.422, 1.162], [8.457, 6.705, 4.594], [8.563, 0.793, 5.118], [7.46, 4.374, 9.562], [7.865, 1.83, 10.697], [5.803, 1.027, 6.2], [4.408, 6.368, 1.254], [2.08, 1.405, 7.763], [3.959, 7.325, 6.674], [3.924, 10.084, 7.734], [2.054, 3.743, 6.042], [1.864, 1.972, 10.578], [2.194, 5.68, 8.482], [0.923, 9.602, 8.36], [5.025, 6.254, 9.378], [9.947, 4.637, 6.124], [10.568, 2.266, 6.25], [3.273, 1.629, 1.795], [5.749, 0.39, 1.137]]}}, "run_times": ["melt and quench on the learned potential PET-MAD-S 1.6 (with VASP's single points, to correct its pressure), 6 runs (96 to 101 atoms): 4,132 to 4,890 s each on 4 vCPUs (Intel Xeon).", "r²SCAN+rVV10 relaxation in VASP, 6 runs (96 to 101 atoms): 315 to 1,695 s each on 16 vCPUs (AMD EPYC).", "r²SCAN response to a field in VASP, 3 runs (100 to 101 atoms): 1,265 to 1,486 s each on 16 vCPUs (AMD EPYC).", "r²SCAN+rVV10 force constants in VASP, 3 runs (100 to 101 atoms): 364 to 592 s each on 16 vCPUs (AMD EPYC, Intel Xeon).", "r²SCAN+rVV10 elastic constants in VASP, 6 runs (96 to 101 atoms): 607 to 1,612 s each on 16 vCPUs (AMD EPYC, Intel Xeon).", "HSE06 levels in VASP, 4 runs (100 to 101 atoms): 147 to 1,375 s each on 16 vCPUs (AMD EPYC).", "r²SCAN optical spectrum in VASP, 4 runs (100 to 101 atoms): 318 to 1,792 s each on 16 vCPUs (AMD EPYC, Intel Xeon).", "r²SCAN response to a field in VASP, with no result: 125 s on 16 vCPUs (Intel Xeon)."]}